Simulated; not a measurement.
{"fragment": "Rh(C2H4)2(acac)", "formula": "RhC9H15O2", "covered_by": "O*, 14 in the cell, or 7.9 a nm²", "abbreviations": {"acac": "acetylacetonate, C5H7O2"}, "face": "Rh(211)", "about": "Part of a network of reactions for the thermal atomic layer deposition of Rh on itself. The slab was cut from the crystal at rev-vdW-DF2's lattice (a = 3.811 Å), and is 8.4 Å thick, with its lowest 50% of atoms held. It has (111) terraces three atoms wide, between (100) steps. In rev-vdW-DF2's tests of this slab with Cl, CO and an adatom, a finer k-mesh than the energies' moved an energy of adsorption by up to 0.02 eV (1.3%), a wider cell (where the site was the same) by 0.006 eV (0.4%), and more held layers by 0.03 eV (1.7%), where the percentages are of those energies' mean size. The clean slab has no moment in rev-vdW-DF2, but r²SCAN+rVV10 has a magnetic state that is 2 meV an atom lower, which isn't used.", "method": "Plane-wave PAW DFT in our DFT code. rev-vdW-DF2 made the structures and vibrations, from starts that learned potentials proposed, and r²SCAN+rVV10, optB88-vdW and RPBE are single points on those structures. optB88-vdW is close kin to rev-vdW-DF2, so their agreement shows little. RPBE has no dispersion, so it binds large fragments too weakly, to the slab and to each other. A star marks what is adsorbed. Energies are electronic, with no zero-point energy unless they say so. PET-MAD ran with D3 dispersion. The slab is Rh120, with its lowest 60 atoms held, in a cell of 1.78 nm² by 30 Å, with a dipole correction. Its k-mesh is 2×2 shifted for structures and 2×2 shifted for energies, which are extrapolated from a Gaussian smearing of 0.2 eV. Each energy had a search for lower electronic states. rev-vdW-DF2's also tested for a magnet, and the other methods have spin only where it found one. In a bond or a structure the slab's atoms are marked (s) and the layer's (l), and z is from the slab's highest atom under the layer alone. Atoms count as bonded within 1.22 times the sum of their covalent radii plus 0.1 Å, and hollows of different stacking aren't told apart. Wavenumbers are with the slab held still, so by the reduced mass the stretch of a bond to one of its atoms is too low, by up to about half where that atom is much the lighter. The layer is held still too, so the stretch of a heavy atom's bond to one of its light atoms can be several times too low. The layer's copies are spectators, and whatever the equation names is added to them. Every structure has that same count, which stay whole on the slab but are arranged anew, and its energy is taken against the layer alone, as its own search arranged it, which needn't be the lowest way. What is added can squeeze the spectators into the rest of a small cell, which can cost more than on a wide face at this coverage. Only a metal atom that is added, bare or in a complex, may bond to spectators, and not if one of its ligands is their like. Any other bond to one counts as another species, and so as another step. Whether such a layer would form, or last at a process's temperature, isn't tested here.", "the_layer_alone_in_rev-vdW-DF2": {"copies_by_their_bonds": {"O to 3 Rh": 13, "O to 2 Rh": 1}}, "known_errors": ["Against 9 binding energies of H, O and small molecules on Ru, Rh and Ir, derived from measurements, the mean absolute error was 0.33 eV (29% of the mean size) in rev-vdW-DF2, 0.49 (43%) in r²SCAN+rVV10, 0.33 (29%) in optB88-vdW and 0.29 (25%) in RPBE. In rev-vdW-DF2, all of them were too strong. RPBE's error is mostly that of NH₃ and two alkanes, which it binds too weakly or not at all. In rev-vdW-DF2, 7 differences between them of over 0.2 eV (0.61 on average) were 25% off, and 100% had the right sign. So rev-vdW-DF2 missed our pass mark (0.2 eV and 25%, with differences under 50% off and 85% right in sign). Trends between faces are barely tested. No measured case had a halogen, a precursor or a large ligand, or was on Mo or a compound.", "In all 26 whole reactions that were checked against tabulated enthalpies (of metal halides, carbonyls and RuO₄), all four methods put the way from the gaseous precursor to the film too far uphill, by a mean 1.6 to 1.9 eV a molecule (47% to 57% of the mean size). Their spread doesn't show this error, and how it's shared among the steps is unknown.", "That check is of clean faces. Among spectators only two values were checked, water's binding among O on Ru and CO's barrier to burning among O on Rh (with 0.44 of a layer, against the measured 0.5), and the mean absolute error was 0.18 eV (20% of the mean size) in rev-vdW-DF2, 0.33 (37%) in r²SCAN+rVV10, 0.18 (21%) in optB88-vdW and 0.27 (30%) in RPBE. These are too few for a pass.", "A lower arrangement may exist. A fragment that is no step's reactant has seldom had such a start.", "Of 161 random states and tops on covered faces, a search twice as long from another seed found one lower by over 0.1 eV for 29 (18%), by 1.12 eV at most, and only a higher one for 25. It found one for 1 of the 2 that had none.", "In 14 random cases with no spin in the narrower cells, VASP's r²SCAN+rVV10 gave the saddles' heights over their two ends within 0.008 eV of this program's on average (1.0% of their mean size), and 0.04 eV at worst."], "search": "The learned potential PET-MAD relaxed 112 starts, and then 144 changes to the lowest. The starts brought the free molecule down onto the layer or into a hole in it, or took its poses from the clean face, so a lower form may lie behind a barrier. Some were set aside, as two spectators came within bonding distance (1 start). Another learned potential relaxed the lowest again. DFT relaxed 5 of the proposed structures.", "reaction": "Rh(C2H4)2(acac)(g) → Rh(C2H4)2(acac)*", "its_energy_eV": {"covered": {"rev-vdW-DF2": -1.65, "r²SCAN+rVV10": -2.04, "optB88-vdW": -1.98, "RPBE": 0.33, "range": "2.37 eV, 158% of their mean size (0.39 eV without RPBE)", "signs": "differ, but only by RPBE's"}, "clean": {"rev-vdW-DF2": -2.76, "r²SCAN+rVV10": -3.37, "optB88-vdW": -2.76, "RPBE": -0.04}}, "rise_from_the_clean_face_eV": {"rev-vdW-DF2": 1.11, "r²SCAN+rVV10": 1.34, "optB88-vdW": 0.78, "RPBE": 0.37, "range": "0.97 eV, 108% of their mean size (0.56 eV without RPBE)", "signs": "agree"}, "entrance": "PET-MAD pressed the molecule through the layer onto the slab and lifted it off in several ways, and DFT relaxed only the highest point of the lowest one or two, with the height of its centre held and springs that keep its bonds from stretching far, which can raise it. A point whose layer then moved by over 0.8 Å is passed over, so the easiest way in may be lower. It lay 3.3 Å from the slab, and at -0.77 eV against the free molecule in rev-vdW-DF2. So no clear barrier over the gas was seen, but the potential may hide one further in. The layer moved by up to 0.3 Å in that relaxation, so a point further in may lie higher.", "in_rev-vdW-DF2": {"bonded": "C to 1 Rh", "bonded_on_the_clean_face": "Rh to 2 Rh; C to 1 Rh (×3); H to 1 Rh; O to 1 Rh (×2)", "bonds_to_the_slab_Å": {"C20–Rh(s)": [2.19]}, "own_bonds_Å": {"Rh1–C2": 2.14, "Rh1–C5": 2.13, "C2–C5": 1.4, "Rh1–C8": 2.12, "Rh1–C11": 2.12, "C8–C11": 1.4, "C14–C18": 1.5, "Rh1–O19": 2.08, "C18–O19": 1.27, "C18–C20": 1.45, "C20–C22": 1.45, "C22–C23": 1.5, "Rh1–O27": 2.06, "C22–O27": 1.26}, "bader_charge_e": 0.51, "bader_charges_e": {"Rh1": 0.81, "C2": -0.08, "C5": -0.07, "C8": -0.07, "C11": -0.09, "C14": 0.01, "C18": 0.8, "O19": -1.08, "C20": -0.12, "C22": 0.81, "C23": 0.01, "O27": -1.08}, "work_function_eV": {"the_layer_alone": 5.82, "with_it": 4.87}, "wavenumbers_cm-1": "37 39 50 58 73 100 111 120 135 144 155 163 180 207 210 220 264 272 279 322 387 403 417 429 470 496 530 594 628 665 683 707 802 810 865 915 920 921 932 963 969 981 988 994 998 1004 1016 1167 1182 1187 1208 1229 1236 1344 1345 1379 1408 1412 1413 1420 1425 1434 1480 1492 1497 1520 2942 2951 3006 3010 3013 3023 3030 3033 3045 3050 3068 3096 3107 3117 3130", "to_the_nearest_spectators_Å": ["H4–O(l) 2.29", "H13–O(l) 2.34", "Rh1–O(l) 2.46"], "structure_Å": "Rh1 0.00 0.00 3.19; C2 0.41 -2.08 2.85; H3 -0.51 -2.64 2.69; H4 1.14 -2.13 2.05; C5 0.82 -1.73 4.14; H6 0.23 -2.01 5.02; H7 1.86 -1.48 4.34; C8 -1.86 -0.49 4.08; H9 -1.84 -1.47 4.57; H10 -2.15 0.35 4.72; C11 -2.02 -0.40 2.69; H12 -2.11 -1.30 2.07; H13 -2.39 0.52 2.23; C14 3.86 1.98 2.80; H15 4.24 2.13 3.82; H16 4.35 1.08 2.39; H17 4.12 2.85 2.19; C18 2.38 1.75 2.86; O19 1.98 0.62 3.25; C20 1.50 2.87 2.54; H21 2.02 3.83 2.49; C22 0.12 2.96 2.95; C23 -0.54 4.30 3.08; H24 -1.37 4.38 2.36; H25 0.15 5.13 2.91; H26 -0.97 4.38 4.09; O27 -0.60 1.97 3.27; Rh(s) 1.36 2.38 0.40; O(l) 3.00 -1.21 1.10; O(l) -3.23 0.71 0.06; O(l) 0.44 0.66 0.87"}, "notes": ["Rh(C2H4)2(acac)* is bound differently on the clean face (Rh to 2 Rh; C to 1 Rh (×3); H to 1 Rh; O to 1 Rh (×2)), so the two faces' values are of unlike states."], "doubts": ["Some of these results are doubtful; see the notes after them."], "notes_on_the_results": {"doubts": ["Rh(C2H4)2(acac)*, with the layer, moves an atom of the slab by about 0.85 Å, so it doesn't simply lie on the face as that was cut."]}, "run_times": ["a search for a fragment's layers with the learned potential PET-MAD (160 atoms): 5,590 s on 16 vCPUs (Intel Xeon).", "anneals by molecular dynamics, and relaxations with a learned potential, and not DFT (134 atoms): 45 s on one shared H100.", "relaxations with a learned potential, and not DFT, 2 runs (134 to 161 atoms): 1 to 3 s each on one shared H100.", "rev-vdW-DF2 relaxation of a slab in our DFT code, 10 runs (134 to 161 atoms): 206 to 2,472 s each on 16 vCPUs (AMD EPYC, Intel Xeon).", "rev-vdW-DF2 single point on a slab in our DFT code, with a search for lower electronic states, 6 runs (134 to 161 atoms): 123 to 951 s each on 16 vCPUs (AMD EPYC, Intel Xeon).", "a search for a fragment's poses with the learned potential PET-MAD (147 atoms): 2,095 s on 16 vCPUs (AMD EPYC).", "a search for a fragment's poses among spectators with the learned potential PET-MAD (161 atoms): 3,212 s on 16 vCPUs (AMD EPYC).", "r²SCAN+rVV10 single point on a slab in our DFT code, with a search for lower electronic states, 3 runs (134 to 161 atoms): 461 to 679 s each on 16 vCPUs (AMD EPYC, Intel Xeon).", "optB88-vdW single point on a slab in our DFT code, with a search for lower electronic states, 3 runs (134 to 161 atoms): 145 to 522 s each on 16 vCPUs (AMD EPYC, Intel Xeon).", "RPBE single point on a slab in our DFT code, with a search for lower electronic states, 3 runs (134 to 161 atoms): 86 to 434 s each on 16 vCPUs (AMD EPYC).", "a run of our DFT code that needed more memory (161 atoms): 2,489 s on 16 vCPUs (Intel Xeon).", "rev-vdW-DF2 single point on a slab in our DFT code, with a search for lower electronic states (161 atoms): 424 s on 32 vCPUs (AMD EPYC).", "rev-vdW-DF2 force constants of an adsorbate by finite differences in our DFT code, 5 runs (161 atoms): 2,167 to 5,711 s each on 16 vCPUs (AMD EPYC, Intel Xeon).", "rev-vdW-DF2 relaxation with a molecule's height held in our DFT code, with the learned potential PET-MAD choosing the steps, 2 runs (161 atoms): 1,367 to 1,931 s each on 16 vCPUs (AMD EPYC, Intel Xeon)."]}